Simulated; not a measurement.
{"formula": "CrNi6Au", "space_group": "P4/mmm", "property": "orbital make-up of the electronic states", "method": {"name": "r²SCAN, with Löwdin's projections of the states", "program": "our DFT code", "known_error": "In our tests on 61 crystals, our DFT code and VASP agreed within 0.05 eV on a centre and 1 point on a share nine times in ten, but another choice of orbitals often changes a share by 10 to 60% of itself, and typically moves a centre by 0.1 eV, or by 0.3 for an early metal's d and 0.7 for a metal's p."}, "notes": ["Our DFT code projects the states on free atoms' orbitals, made orthogonal by Löwdin's method, and our own script averages over energy, so counts and shares are approximate.", "A shell's centre is the mean energy of the middle 80% of its filled states, over all its element's atoms, and its marks are the means around their 10% and 90% points. Its count includes its share of the bonds, so a formally empty shell has one too.", "Energies are from the Fermi level, and states are counted down to −12 eV, or −17 for Cr 3d. A shell may have gaps between its marks, so its centre is a mean and needn't be a level. Weight in a distant band can pull a mark far out, and the centre too.", "Densities of states are of both spins, and are converged to about 5%, except beside narrow peaks and in dips. Those at the Fermi level are averaged over about 0.1 eV, so beside a steep edge they take in its tail.", "The rest of the states lies in shells that aren't named, such as most elements' outer s, or in no orbital, as between the atoms. Most metals' empty p shells aren't projected on, so their neighbours' counts and shares take in part of that weight.", "These states are calculated without spin–orbit coupling, which would split Au 5d.", "The remaining notes are on the crystal's structure and ground state.", "r²SCAN puts the magnetic metals Cr, Fe and Co too low in energy beside many of their compounds, so one that has been made can seem unstable, most of all where that element is among its competing phases.", "r²SCAN can give a metal moments that are too large, or that the real one lacks, and can choose the wrong order."], "values": {"filled_shells": {"Cr 3d": {"electrons_per_atom": 5.1, "centre_eV": -2.47, "lower_mark_eV": -4.5, "upper_mark_eV": -0.4}, "Ni 3d": {"electrons_per_atom": 8.8, "centre_eV": -1.98, "lower_mark_eV": -3.9, "upper_mark_eV": -0.6}, "Au 5d": {"electrons_per_atom": 9.6, "centre_eV": -5.39, "lower_mark_eV": -6.5, "upper_mark_eV": -2.2}}, "states_at_the_fermi_level_per_eV_per_atom": 0.92, "mean_states_per_eV_per_atom_in_ranges_from_the_fermi_level": {"−1.5 to 0 eV": 1.88, "−0.3 to 0 eV": 1.12, "0 to 0.3 eV": 1.07, "0 to 1.5 eV": 0.66}, "shares_at_the_fermi_level_percent": {"Ni 3d": 71, "Cr 3d": 18, "Au 5d": 3, "the rest": 9}, "states_at_the_fermi_level_per_eV_per_atom_of_its_element": {"Cr 3d": 1.33, "Ni 3d": 0.86, "Au 5d": 0.19}}, "structure": {"cell": {"a": 3.59, "c": 7.225}, "sites": [["Cr", "1a", 0, 0, 0], ["Ni", "1c", 0.5, 0.5, 0], ["Ni", "1d", 0.5, 0.5, 0.5], ["Ni", "4i", 0, 0.5, 0.2373], ["Au", "1b", 0, 0, 0.5]], "relaxed_in": "r²SCAN", "starting_structure": "a guess, made by putting other elements into a known structure and scaling its cell"}, "ground_state": {"method": "r²SCAN", "program": "our DFT code", "energy_above_hull_meV_per_atom": 108, "magnetic_order": "ferrimagnetic"}, "notes_on_the_results": {"notes": ["Within 1.5 eV of the Fermi level the density of states, per eV and atom and averaged over about 0.1 eV, is highest (2.57) at the lower end of that range. Within 1.5 eV of the Fermi level it is lowest (0.43) at +1.05 eV."]}, "run_times": {"this_property": ["Our DFT code, r²SCAN single point with density of states (16 atoms, 245 k-points, 1,521-point k-mesh for the density of states, spin-polarised): 69 s on 16 vCPUs (AMD EPYC)."]}}